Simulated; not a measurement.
{"formula": "RhSb2", "space_group": "P2_1/c", "property": "point defect", "of": {"defect": "As on Sb's site", "site": ["Sb", "4e", 0.1552, 0.1378, 0.8252]}, "method": {"name": "r²SCAN supercell at one k-point, searched from several starting structures in PBEsol, corrected for its size, and set against HSE06's band edges", "program": "VASP 6.6.1, with our DFT code for the band edges and the permittivity, and pydefect 0.10.1 for the correction", "known_error": "This sort of defect wasn't checked systematically, but donors' levels deeper than 0.1 eV were 0.4 eV from measured ones on average, and anion vacancies' 0.6 eV; formation energies were 0.5 eV off for Schottky and Frenkel pairs, nearly all in halides, and a like calculation of neutral oxygen vacancies was 0.8 eV off; those tests had no host whose gap r²SCAN closes."}, "notes": ["An electron that might trap itself beside it wasn't sought. Only the nearest neighbours are listed, so longer bonds may be left out."], "caution": "Some of these results are doubtful; see the notes after them.", "structure": {"cell": {"a": 6.661, "b": 6.606, "c": 6.738, "beta": 116.21}, "sites": [["Rh", "4e", 0.2288, -0.0001, 0.2133], ["Sb", "4e", 0.1552, 0.1378, 0.8252], ["Sb", "4e", 0.349, 0.6357, 0.1274]], "relaxed_in": "r²SCAN", "starting_structure": "a measured one from the Crystallography Open Database"}, "values": {"host_band_gap_eV": 0.12, "stable_charges": [0], "transition_levels": [], "formation_energy_with_fermi_level_at_valence_band_top_eV": {"0": 0.21, "-2": 0.93}, "formation_energy_with_fermi_level_in_mid_gap_eV": 0.21, "growth_for_these_energies": {"favours_the_defect": "most", "chemical_potentials_from_elements_at_0_K_eV": {"As": -0.43, "Sb": -0.26}, "in_equilibrium_with": ["solid RhSbAs from the Materials Project"]}}, "ground_state": {"method": "r²SCAN", "program": "our DFT code", "energy_above_hull_meV_per_atom": 0, "magnetic_order": "none"}, "notes_on_the_results": {"notes": ["Charges from +2 to −2 were calculated, in a supercell of 48 atoms whose images lie 9.7 Å apart. There, at one mean-value k-point, away from Γ, VASP relaxed 16 defect structures with PBEsol, and then, with r²SCAN, the best at each charge that the defect held. A relaxation stops, often at its first step in the second functional, once it is predicted to gain under 4 meV more in the first or 8 meV in the second, and that gain is counted. One that runs out of steps may have up to 50 meV left. The size correction (after Kumagai and Oba) uses a static permittivity of 32 to 35 by axis, from our DFT code's perturbation theory with r²SCAN. That functional gives this crystal a direct gap of only 0.18 eV, so the permittivity is a rough one, from a coarse k-mesh that avoids the points of high symmetry. Of two sites it is on the one that is lowest at a charge of 0, by 0.23 eV in PBEsol. Its other charges were started only there, and on another site its levels may differ.", "Aligned by the mean electrostatic potential, HSE06's valence-band top lies 0.16 eV below r²SCAN's, and its conduction-band bottom 0.11 eV below r²SCAN's, whose gap is 0.07 eV with the supercell's settings. Spin–orbit coupling is left out, and may narrow that gap by up to a few tenths of an eV. Unless it is said below, a deep level stays put while those edges move, so its depth changes by that edge's shift.", "The defect is neutral at every Fermi level, with no level in the gap. No negative state was found to be stable in the gap (though the crossing (0/−2) lies only 0.24 eV inside the conduction band).", "At a charge of 0, it has 3 Rh at 2.47 to 2.55 Å and 1 Sb at 2.78 Å, where Sb had 3 Rh at 2.61 Å and 1 Sb at 2.87 Å.", "The remaining notes are on the crystal's structure and ground state.", "In r²SCAN, a gap as narrow as this crystal's is often half the real one, or less."]}, "run_times": {"this_property": ["Our DFT code, r²SCAN single point, 2 runs (12 atoms): 11 s (32 k-points) and 26 s (144 k-points) on 4 vCPUs (AMD EPYC).", "Our DFT code, r²SCAN single point with band energies, 2 runs (12 atoms, 96 k-points): 9 s (bands at 56 k-points) and 18 s (bands at 155 k-points) on 16 vCPUs (AMD EPYC).", "Our DFT code, r²SCAN single point with band energies, 3 runs (12 atoms): from 13 s (72 k-points, bands at 4 k-points) to 20 s (96 k-points, bands at 20 k-points) on 4 vCPUs (AMD EPYC), summing to 51 s.", "Our DFT code, HSE06 single point with band energies, 3 runs (12 atoms, 64 k-points): from 4.1 min (bands at 5 k-points) to 5.5 min (bands at 7 k-points) on 16 vCPUs (AMD EPYC), summing to 14 min.", "Our DFT code, r²SCAN DFPT permittivity and Born charges with their ground state (12 atoms, 36 k-points): 4.1 min on 16 vCPUs (AMD EPYC).", "Our DFT code, r²SCAN DFPT Γ-point phonons with their ground state (12 atoms, 36 k-points): 15 min on 16 vCPUs (AMD EPYC).", "pydefect, finite-size charge corrections, 13 runs: 2 to 3 s each on 4 vCPUs (Intel Xeon), summing to 27 s.", "Its runs, timed or not, include those on the perfect crystal, and any on an element, but not those behind its hull of competing phases."]}}